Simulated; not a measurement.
{"formula": "Ba2Ir3PtSb4", "space_group": "P-4m2", "property": "Mössbauer parameters", "of": {"nucleus": "121Sb"}, "method": {"name": "r²SCAN", "program": "dft", "known_error": "In our tests its isomer shifts missed 16 measured ones by 0.5 mm/s on average, and its quadrupole couplings missed 83 measured ones of various elements, three of them Sb's, by 10% in the median."}, "notes": ["The parameters are for atoms at rest. Velocities are for the γ ray of 37.13 keV. The coupling is eQVzz, for the ground level's tabulated quadrupole moment Q of −543 mb (Stone, IAEA, INDC(NDS)-0833, 2021). A site's number counts its element's sites in the structure's order.", "The isomer shift is against InSb, from the density at the nucleus by a straight line that is fitted to the measured shifts of 16 sites. In our tests that line put InSb itself at +0.47 mm/s, and not at zero. How well it ranks similar crystals hasn't been tested.", "Spin–orbit coupling is left out, which can move the gradients at and beside Ir, Pt and Sb. In our tests it moved some heavy elements' by next to nothing, and Bi's in Bi₂Se₃ by over half."], "values": {"sites": {"Sb1": {"isomer_shift_mm_per_s": 1.45, "quadrupole_coupling_mm_per_s": 6.47, "Vzz_1e21_V_per_m2": -14.8, "asymmetry": 0, "Vzz_axis": "along c"}, "Sb2": {"isomer_shift_mm_per_s": 1.4, "quadrupole_coupling_mm_per_s": 6.5, "Vzz_1e21_V_per_m2": -14.8, "asymmetry": 0, "Vzz_axis": "along c"}, "Sb3": {"isomer_shift_mm_per_s": 1.43, "quadrupole_coupling_mm_per_s": -1.87, "Vzz_1e21_V_per_m2": 4.26, "asymmetry": 0.22, "Vzz_axis": "at right angles to c"}}, "mean_isomer_shift_mm_per_s": 1.43}, "structure": {"cell": {"a": 4.746, "c": 10.415}, "sites": [["Ba", "2g", 0, 0.5, 0.2502], ["Ir", "1a", 0, 0, 0], ["Ir", "2g", 0, 0.5, 0.6168], ["Pt", "1b", 0.5, 0.5, 0], ["Sb", "1c", 0.5, 0.5, 0.5], ["Sb", "1d", 0, 0, 0.5], ["Sb", "2g", 0, 0.5, 0.8741]], "relaxed_in": "r²SCAN", "starting_structure": "a calculated one from the Alexandria database"}, "ground_state": {"method": "r²SCAN", "program": "dft", "energy_above_hull_meV_per_atom": 58, "magnetic_order": "none"}, "notes_on_the_results": {"notes": ["By Löwdin's projections, Sb1's valence shell holds 1.53 s and 3.28 p electrons, of which the p orbital along the axis of Vzz holds 1.21 electrons, and the two across it 1.04 each on average; Sb2's valence shell holds 1.53 s and 3.28 p electrons, of which the p orbital along the axis of Vzz holds 1.21 electrons, and the two across it 1.04 each on average; Sb3's valence shell holds 1.54 s and 3.33 p electrons, of which the p orbital along the axis of Vzz holds 1.11 electrons, and the two across it 1.11 each on average. These counts move charge from anions to cations, so they compare only between sites with like neighbours, and to about 0.03 electron. In our tests an imbalance of under 0.2 electron followed the gradient poorly. In a few test crystals an s electron was worth about −19 mm/s of shift, and a p electron +1."]}, "run_times": {"this_property": ["r²SCAN single point with electric field gradients (10 atoms, 1,690 k-points): 42 s on 16 vCPUs (Intel Xeon).", "r²SCAN single point with electric field gradients (10 atoms, 768 k-points): 82 s on 4 vCPUs (Intel Xeon).", "r²SCAN single point (10 atoms, 384 k-points): 92 s on 4 vCPUs (Intel Xeon).", "Together these used 23 vCPU-minutes."]}}